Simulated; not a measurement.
{"formula": "MgTi3Se6", "space_group": "P2_1/m", "property": "relaxed structure and formation energy", "method": {"name": "r²SCAN+rVV10", "program": "dft", "known_error": "On layered crystals in our tests, it missed measured formation enthalpies by 0.08 eV per atom and volumes by 1.9% on average. Its competing phases and elements may have used any of our builds. Put on one zero, their energies agreed within 0.13 meV per atom in nine of ten, but about one magnetic run in fifty ended in another state."}, "notes": ["The hull is built from a list of measured and predicted phases of these elements, in the same method. Most of those were relaxed by a learned potential and then loosely by DFT, which in a few left the potential's cell as it was.", "In our tests the cohesive energies of 22 transition metals missed by 0.4 eV per atom on average, and a compound carries its elements' errors in proportion.", "A label such as Ti1 counts that element's sites, in the structure's order.", "The formation energy is relative to hcp Mg, ω-Ti (lower in r²SCAN+rVV10 than its usual form) and trigonal Se.", "Our list of phases has no other structure of this formula, so none was compared.", "Without a U, r²SCAN+rVV10 can turn an insulating sulfide or selenide with moments into a metal, as r²SCAN did GaV₄S₈ in our tests, though most such metals had no gap in HSE06 either.", "r²SCAN+rVV10 can give a metal moments that are too large, or that the real one lacks, and can choose the wrong order."], "caution": "Some of these results are doubtful; see the notes after them.", "structure": {"cell": {"a": 6.312, "b": 3.646, "c": 18.505, "beta": 90.7}, "sites": [["Mg", "2e", 0.2402, 0.25, 0.0011], ["Ti", "2e", 0.2499, 0.25, 0.4992], ["Ti", "2e", 0.2762, 0.25, 0.1809], ["Ti", "2e", 0.2793, 0.25, 0.8189], ["Se", "2e", 0.5819, 0.25, 0.4204], ["Se", "2e", 0.5839, 0.25, 0.0867], ["Se", "2e", 0.5879, 0.25, 0.7374], ["Se", "2e", 0.9147, 0.25, 0.9098], ["Se", "2e", 0.9166, 0.25, 0.2487], ["Se", "2e", 0.9208, 0.25, 0.5803]], "relaxed_in": "r²SCAN+rVV10", "before_relaxation": {"source": "a calculated one from the Open Quantum Materials Database", "space_group": "P-3m1", "cell": {"a": 3.61, "c": 22.377}, "sites": [["Mg", "1a", 0, 0, 0], ["Ti", "1b", 0, 0, 0.5], ["Ti", "2c", 0, 0, 0.1497], ["Se", "2d", "1/3", "2/3", 0.0746], ["Se", "2d", "1/3", "2/3", 0.4322], ["Se", "2d", "1/3", "2/3", 0.7854]]}}, "values": {"formation_energy_eV_per_atom": -1.298, "energy_above_hull_meV_per_atom": 82, "cohesive_energy_eV_per_atom": 4.58, "band_gap_eV": 0.0, "states_at_fermi_level_per_eV_per_atom": 0.23, "unenhanced_sommerfeld_coefficient_mJ_per_K2_per_mol_of_atoms": 0.55, "density_g_per_cm3": 5.01, "volume_Å3_per_atom": 21.29, "magnetic_order": "ferromagnetic", "kind_of_order_is_decided_in_this_method": false, "net_moment_μB_per_formula_unit": 1.97, "dimensions_of_bonding": 2, "is_polar": false, "nearest_neighbours_Å": {"Ti–Se": 2.48, "Mg–Se": 2.64}, "neighbours": {"Mg": "6 Se at 2.64 to 2.69 Å [MgSe₆ octahedron, angles 85 to 96°]", "Ti1": "6 Se (5 at 2.57 and 1 at 2.58 Å) [TiSe₆ octahedron]", "Ti2": "6 Se at 2.51 to 2.75 Å, 1 Mg at 3.33 Å and 2 Ti at 3.35 Å [TiSe₆ octahedron, angles 83 to 99°]", "Ti3": "6 Se at 2.48 to 2.87 Å and 2 Ti at 3.35 Å [TiSe₆ octahedron, uneven bonds, angles 83 to 99°]", "Se1, Se5 and Se6": "3 Ti at 2.53 to 2.61 Å", "Se2": "3 Ti (1 at 2.63 and 2 at 2.66 Å) and 3 Mg (1 at 2.67 and 2 at 2.69 Å)", "Se3": "3 Ti (1 at 2.48 and 2 at 2.51 Å)", "Se4": "3 Mg (1 at 2.64 and 2 at 2.65 Å) and 3 Ti (2 at 2.75 and 1 at 2.87 Å)"}, "shortest_distances_of_other_pairs_Å": {"Mg–Mg": 3.54}, "lowest_mixture_of_other_formulas": [{"formula": "Ti5Se8", "space_group": "C2/m", "share_of_atoms": 0.569, "formation_energy_eV_per_atom": -1.369, "structure_is_by_analogy": true}, {"formula": "Ti13Se24", "space_group": "P-1", "share_of_atoms": 0.231, "formation_energy_eV_per_atom": -1.328, "structure_is_by_analogy": true}, {"formula": "MgSe", "space_group": "Fm-3m", "share_of_atoms": 0.2, "formation_energy_eV_per_atom": -1.473, "structure_is_from": "the Materials Project"}], "energy_above_that_mixture_meV_per_atom": 82}, "notes_on_the_results": {"notes": ["DFT reaches this structure both by itself and after a learned potential has taken the relaxation's first steps. No distortion of lower symmetry was looked for, except any that an order of spins or orbitals brings, so the crystal may be unstable against one.", "The states at the Fermi level are averaged over about 0.1 eV. Its bands overlap so little that this average may be what gives it most of them, so they and the Sommerfeld coefficient are only rough.", "The crystal's relaxation began in space group P-3m1 with 10 atoms in the primitive cell, and didn't keep that symmetry.", "Through its 6 Se, Mg shares faces with 2 Ti, edges with 6 Mg, and corners with 12 Ti. Through its 6 Se, Ti1 shares edges with 6 Ti. Through their 6 Se, Ti2 and Ti3 each share a face with 1 Mg, edges with 6 Ti, and corners with 6 Mg.", "The strongest bonds, judged by their lengths, form layers, and the shortest contact between those is Se–Se at 3.59 Å.", "The magnetic order is undecided, since the lowest states are too close to rank with confidence.", "It has no gap, as the valence and conduction bands overlap, by at least 0.07 eV."]}, "run_times": {"relaxation_and_ground_state": ["The learned potential PET-MAD, first guess at the structure, which DFT may not use (10 atoms): 14 s on 4 vCPUs (Intel Xeon).", "r²SCAN+rVV10 single point, 3 runs (10 atoms): from 16 s (288 k-points, light settings) to 26 s (98 k-points, spin-polarised) on 4 vCPUs (Intel Xeon), summing to 61 s.", "r²SCAN+rVV10 single point, 21 runs (spin-polarised): from 6 s (10 atoms, 288 k-points, light settings) to 1.8 min (40 atoms, 72 k-points, light settings) on 16 vCPUs, summing to 15 min.", "r²SCAN+rVV10 relaxation, 12 runs (spin-polarised): from 9 s (10 atoms, 144 k-points, 2 steps) to 6.1 min (40 atoms, 192 k-points, 3 steps) on 16 vCPUs, summing to 30 min.", "r²SCAN+rVV10 single point with band energies, 3 runs (20 atoms, 200 k-points, spin-polarised): from 53 s (bands at 63 k-points) to 3.8 min (bands at 176 k-points) on 16 vCPUs, summing to 5.8 min.", "Together these used 13 vCPU-hours."]}}